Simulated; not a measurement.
{"formula": "KSiH3", "space_group": "Pnma", "property": "electric field gradients and quadrupole couplings", "method": {"name": "r²SCAN", "program": "dft", "known_error": "In our tests on 74 crystals, 83 quadrupole couplings of various elements lay typically 10% from the measured ones, and within 25% four times in five, though small ones can be far off."}, "notes": ["The gradients are for atoms at rest. Vzz is the tensor's principal value of largest size. A coupling is the size of eQVzz/h, for the isotope's tabulated quadrupole moment Q (Stone, IAEA, INDC(NDS)-0833, 2021). A site's number counts its element's sites in the structure's order.", "Our tests had no ²H.", "The remaining notes are on the crystal's structure and ground state.", "The gap in r²SCAN is typically 20 to 30% too narrow, by our tests."], "structure": {"cell": {"a": 8.761, "b": 5.343, "c": 6.832}, "sites": [["K", "4c", 0.188, 0.25, 0.1529], ["Si", "4c", 0.0463, 0.25, 0.6533], ["H", "4c", 0.3745, 0.25, 0.8051], ["H", "8d", 0.0794, 0.0408, 0.8033]], "relaxed_in": "r²SCAN", "starting_structure": "a measured one from the Crystallography Open Database"}, "values": {"sites": {"K": {"Vzz_1e21_V_per_m2": -0.44, "asymmetry": 0.31, "Vzz_axis": "at 79° to the line to its nearest atom, an H", "isotope": "39K", "quadrupole_coupling_size_MHz": 0.646, "highest_NQR_line_MHz": 0.328}, "Si": {"Vzz_1e21_V_per_m2": -6.37, "asymmetry": 0.11}, "H1": {"Vzz_1e21_V_per_m2": 1.22, "asymmetry": 0.1, "isotope": "2H", "quadrupole_coupling_size_MHz": 0.084, "highest_NQR_line_MHz": 0.065}, "H2": {"Vzz_1e21_V_per_m2": 1.15, "asymmetry": 0.08, "isotope": "2H", "quadrupole_coupling_size_MHz": 0.08, "highest_NQR_line_MHz": 0.061}}}, "ground_state": {"method": "r²SCAN", "program": "dft", "energy_above_hull_meV_per_atom": 40, "magnetic_order": "none"}, "run_times": {"this_property": ["r²SCAN single point with electric field gradients (20 atoms, 120 k-points): 11 s on 4 vCPUs (AMD EPYC)."]}}